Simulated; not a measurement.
{"subject": "A step of wet etching: the Hf–O bond of Hf(OH)₃–OY(OH)₂(H₂O), attacked in water by HF with H₃O⁺, with 3 further water molecules", "context": "The cluster is a free molecule that stands for one site of doped or mixed HfO₂, with no lattice to hold it. A metal starts with at most four neighbours here, fewer than it has in many solids, and so may react far more easily than its film. Its levels include its uptake of water, which is taken to be fast, so they aren't like for like with a nonmetal's. It can take up only the case's own few waters, which it shares with any second metal, so it may still have too few. The etchant is met in acidified HF. Clusters and etchants are crossed systematically, so this needn't be a workable etch, and one step's rate isn't a film's etch rate.", "cluster_smiles": "[OH][Y]([OH])(<-[OH2])[O:2][Hf:1]([OH])([OH])[OH]", "etchant_smiles": "[FH:3].[OH3+]", "numbered_atoms": "1 is the centre, 2 leaves it, and 3 or an atom like it attacks. Protons on N, O, S and halogens are free to move, so the names are of the starting forms.", "total_charge": 1, "method": {"search": "A learned potential (OrbMol-v2), with a correction for the solvent that we fitted to DFT, searched at random for the complexes, intermediates and saddles, with protons passing directly or by way of the other molecules. It kept only paths on which the named etchant breaks the named bond, though a water may bind the centre too, and which leave the cluster's other bonds whole. So an attack by another of the molecules, on another bond or on a capping group may be faster. It also left out structures with a further bridge to a metal, which can be much lower. Most of that search ran on a quicker network that we taught to copy the potential, which then refined the lowest. A second search tried more of the waters on each metal, and other ways of sharing them and their protons, at the minima and saddles of the likelier paths, and a third did so again at those that then seemed to decide the barrier. DFT converged those that seemed clearly lower, and ωB97M-V chose among them. B3LYP-D4 binds each of a metal's ligands about 10 kJ/mol more weakly than ωB97M-V. That, and its liking for H₃O⁺, were then allowed for in choosing those forms, the paths and the side wells. All structures are closed shells, so no path by way of radicals, or of the solid's own electrons and holes, was searched.", "structures_and_vibrations": "B3LYP-D4 in PySCF, in a C-PCM continuum of water with SMD's radii (but at least 2 Å for metals), then converged the lowest candidates, followed each saddle downhill to both its ends by relaxations in short steps, and gave the vibrations, by differences of its forces. Its basis is def2-SVP on H to F, and def2-TZVP on heavier atoms without the main groups' f functions, with diffuse functions on N, chalcogens and halogens. Every structure, vibration and energy here is from DFT or beyond. ", "energies": "Final energies are single points by PySCF, in the def2-TZVPD basis with density fitting, in SMD's continuum of water at 25 °C, with SMD18's radii for Br and I and at least 2 Å for each metal. Elements past Kr have def2's scalar-relativistic core potentials, and there is no other relativity, no spin–orbit coupling and no counterpoise correction. The second continuum is C-PCM, with 1.2 times the van der Waals radii (1.32 Å for H, and at least 2.4 Å for metals) and no surface tensions. The values in a vacuum are on the same structures. There most ions with two or more negative charges don't bind their last electrons, which only the basis holds in. CCSD(T) is a composite estimate of its basis limit in a vacuum, with ωB97M-V's solvation energy added: Hartree–Fock in quadruple zeta, MP2's correlation extrapolated from triple and quadruple zeta (both by PySCF), and Psi4's DLPNO-CCSD(T) less its local MP2 in triple zeta, with its normal cut-offs, but for a tight one on pairs and looser ones on triples. The bases are jun-cc-pV(n+d)Z for H, B to F and Al to Cl, cc-pwCVnZ for the d block, and aug-cc-pwCVnZ less its highest diffuse shell for the heavier p block, with core potentials from Cu on. The d block's outer cores and the heavier p block's d shells are correlated, and other cores are frozen. On 14 small reactions of ours, the local approximation was 0.014 eV (0.6% of their mean size) from canonical CCSD(T) on average, and at most 0.04 eV (3%), and bound every complex a little too weakly. ωB97M-V was repeated in def2-QZVPPD, as a check of the basis. Psi4 repeated ωB97M-V as a second code, with PCMSolver's IEF-PCM on the same spheres, in the median of five tilings. It began from PySCF's orbitals in a small basis, and took from PySCF SMD's surface tensions and any core potentials' integrals.", "charges_and_bond_orders": "Charges, Wiberg's bond orders (both in intrinsic atomic orbitals) and frontier levels are ωB97M-V's in SMD. Atoms are numbered by their lines in that point's own structure, and angles are in degrees.", "free_energies": "A free energy adds to each method's energy the zero-point and thermal terms of a rigid rotor and harmonic oscillator, with Grimme's free-rotor entropy for soft modes, at 1 mol/L. Each state is the lowest arrangement that was found for it, with no symmetry number or entropy of conformers, so values are for one bond. Changes of conformer and of hydrogen bonds, the moves of protons away from an intermediate's centre or within the reactants' and products' complexes, and a metal's uptake of water are all taken to be fast.", "barriers_and_rates": "The barrier is the largest rise in free energy along the path, from the separate reactants, their complex, or any intermediate that is reached before that rise's top. B3LYP-D4, with estimated thermal terms, judges which minima off the path are so reached. But where such a minimum seemed deep enough to raise the barrier, and its way in lay within about 30 kJ/mol of that top, ωB97M-V at 25 °C settles it for all methods. Every method's barrier is along the path that is lowest by ωB97M-V, which needn't be its own lowest. Rates are Eyring's, with no tunnelling or recrossing. The continuum is that of pure water at 25 °C at every temperature, which is a rough stand-in for a hot or concentrated bath, and its own entropy is counted in the energy. Bringing molecules together costs a gas's entropy here, so a barrier from the separate reactants probably grows too fast with temperature, by roughly 15 kJ/mol in 100 K, and these rates give no reliable activation energy."}, "known_errors": "These calculations missed their check against measurements, in every method. On 31 measured rates of molecules in water, ωB97M-V's barriers are 13 kJ/mol (17%) off on average, which is over a hundredfold in rate. It orders 49 of 53 clearly different pairs of molecules' rates rightly, but its differences are about as far off as the measured ones are large. Against 19 etch rates of Si, Ge and their compounds, each taken as one site's barrier, it's 27 kJ/mol (30%) off, and orders only 16 of 21 clear pairs rightly, so it doesn't predict selectivities. Its 22 activation energies are 30 kJ/mol (51%) too low on average. No molecule tested an oxidation, fluoride's attack on Si, or any bond of Si or Ge but Si–O, and nothing tested HfO₂, ZrO₂, a low-k film or any III–V compound but AlN. For metals, ωB97M-V's barriers are 15 kJ/mol (29%) too low on average for eight exchanges on dissolved Al and Ga. Against nine etch rates of metals' oxides they are 44 (54%) too low, and order only 8 of 14 clear pairs rightly. In our own tests, three new searches in place of the one, with an earlier and less thorough way of following them up, moved 102 barriers by 4 kJ/mol (6%) on average, 13 of them by over 10, and by at most 26. Converging and vibrating the structures again in a triple-zeta basis on every atom moved 21 smaller cases' barriers by 1.2 kJ/mol (1.4%) on average, and by at most 4. The forces leave out the grid's response. Adding it, on a finer grid, moved 34 structures' free energies by 0.3 kJ/mol on average (0.4% of a typical barrier), and by at most 3.", "separate_reactants": {"about": "The zero of every level is the cluster alone at 1 mol/L, and the etchant together with its waters at 1 mol/L, each in the continuum. That leaves out the coming together of HF and H₃O⁺ from a dilute bath, whose free energy is +21 kJ/mol by ωB97M-V at 1 mol/L, from three waters round each. Its metal has taken up no more water there, so the other levels include any that it then binds.", "cluster": {"centre": "Hf6", "centre's_charge": 1.82, "centre's_neighbours": [{"atoms": "Hf6–O5", "group": "O(Y), which leaves", "length_ang": 1.913, "bond_order": 1.13, "charge": -0.88, "hydrogen_bonds_accepted": 0}, {"atoms": "Hf6–O7", "group": "OH", "length_ang": 2.011, "bond_order": 0.83, "charge": -0.89, "hydrogen_bonds_accepted": 0, "angle_from_the_leaving_atom": 111}, {"atoms": "Hf6–O8", "group": "OH", "length_ang": 2.039, "bond_order": 0.72, "charge": -0.85, "hydrogen_bonds_accepted": 1, "angle_from_the_leaving_atom": 103}, {"atoms": "Hf6–O9", "group": "OH", "length_ang": 2.008, "bond_order": 0.83, "charge": -0.89, "hydrogen_bonds_accepted": 0, "angle_from_the_leaving_atom": 112}], "highest_filled_eV": -10.388, "lowest_empty_eV": 0.471}, "etchant_with_its_waters": {"molecules": "HF + H₃O⁺ + 3 H₂O", "highest_filled_eV": -12.274, "imaginary_modes_counted_as_real_per_cm": ["30i"]}}, "mechanism": "binding first: the metal takes a new group, beside its waters or in place of one, and the bond breaks afterwards", "lowest_path_found": [{"point": "the reactants' complex", "molecules": "HfYH₁₇O₁₁²⁺ + F⁻", "free_energy_at_25_C_kJ_per_mol": {"ωB97M-V": -218.3, "PBE0-D3(BJ)": -182.9, "r²SCAN-D4": -198.1, "LC-ωPBE-D3(BJ)": -211.5, "ωB97M-V in C-PCM": -251.3}, "energy_without_thermal_terms_by_ωB97M-V_kJ_per_mol": -294.6, "centre": "Hf6", "centre's_charge": 1.74, "centre's_neighbours": [{"atoms": "Hf6–O5", "group": "OH(Y), which leaves", "length_ang": 2.153, "bond_order": 0.49, "charge": -0.81, "hydrogen_bonds_accepted": 0}, {"atoms": "Hf6–O7", "group": "OH", "length_ang": 2.048, "bond_order": 0.72, "charge": -0.83, "hydrogen_bonds_accepted": 1, "angle_from_the_leaving_atom": 89}, {"atoms": "Hf6–O8", "group": "OH", "length_ang": 2.017, "bond_order": 0.83, "charge": -0.87, "hydrogen_bonds_accepted": 0, "angle_from_the_leaving_atom": 92}, {"atoms": "Hf6–O9", "group": "OH₂", "length_ang": 2.3, "bond_order": 0.34, "charge": -0.75, "hydrogen_bonds_accepted": 0, "angle_from_the_leaving_atom": 83}, {"atoms": "Hf6–O11", "group": "OH", "length_ang": 2.006, "bond_order": 0.87, "charge": -0.86, "hydrogen_bonds_accepted": 0, "angle_from_the_leaving_atom": 166}, {"atoms": "Hf6–O13", "group": "OH₂", "length_ang": 2.29, "bond_order": 0.34, "charge": -0.73, "hydrogen_bonds_accepted": 0, "angle_from_the_leaving_atom": 79}]}, {"point": "saddle 1", "what": "Between the two ends of its descents, Hf6–F10 forms.", "unstable_mode_per_cm": "78i", "that_mode_mostly_changes": ["Hf6–F10"], "free_energy_at_25_C_kJ_per_mol": {"ωB97M-V": -181.0, "PBE0-D3(BJ)": -139.9, "r²SCAN-D4": -160.5, "LC-ωPBE-D3(BJ)": -169.6, "ωB97M-V in C-PCM": -206.0}, "energy_without_thermal_terms_by_ωB97M-V_kJ_per_mol": -272.9, "centre": "Hf6", "centre's_charge": 1.78, "centre's_neighbours": [{"atoms": "Hf6–O5", "group": "OH(Y), which leaves", "length_ang": 2.146, "bond_order": 0.52, "charge": -0.81, "hydrogen_bonds_accepted": 0}, {"atoms": "Hf6–O7", "group": "OH", "length_ang": 2.145, "bond_order": 0.53, "charge": -0.86, "hydrogen_bonds_accepted": 2, "angle_from_the_leaving_atom": 80}, {"atoms": "Hf6–O8", "group": "OH", "length_ang": 2.019, "bond_order": 0.81, "charge": -0.91, "hydrogen_bonds_accepted": 0, "angle_from_the_leaving_atom": 136}, {"atoms": "Hf6–O9", "group": "OH", "length_ang": 2.004, "bond_order": 0.87, "charge": -0.86, "hydrogen_bonds_accepted": 0, "angle_from_the_leaving_atom": 118}, {"atoms": "Hf6–F10", "group": "F", "length_ang": 3.068, "bond_order": 0.07, "charge": -0.7, "hydrogen_bonds_accepted": 3, "angle_from_the_leaving_atom": 76}, {"atoms": "Hf6–O11", "group": "OH", "length_ang": 2.057, "bond_order": 0.73, "charge": -0.92, "hydrogen_bonds_accepted": 0, "angle_from_the_leaving_atom": 83}]}, {"point": "intermediate 1", "what": "an intermediate with the bond whole, and a new group other than water on the metal", "molecules": "HfYH₁₇O₁₁F⁺", "free_energy_at_25_C_kJ_per_mol": {"ωB97M-V": -253.1, "PBE0-D3(BJ)": -206.4, "r²SCAN-D4": -227.8, "LC-ωPBE-D3(BJ)": -242.3, "ωB97M-V in C-PCM": -292.1}, "energy_without_thermal_terms_by_ωB97M-V_kJ_per_mol": -335.8, "centre": "Hf6", "centre's_charge": 1.75, "centre's_neighbours": [{"atoms": "Hf6–O5", "group": "OH(Y), which leaves", "length_ang": 2.229, "bond_order": 0.42, "charge": -0.83, "hydrogen_bonds_accepted": 0}, {"atoms": "Hf6–O7", "group": "OH", "length_ang": 2.124, "bond_order": 0.58, "charge": -0.9, "hydrogen_bonds_accepted": 1, "angle_from_the_leaving_atom": 82}, {"atoms": "Hf6–O8", "group": "OH", "length_ang": 2.06, "bond_order": 0.75, "charge": -0.91, "hydrogen_bonds_accepted": 0, "angle_from_the_leaving_atom": 170}, {"atoms": "Hf6–O9", "group": "OH", "length_ang": 2.111, "bond_order": 0.59, "charge": -0.89, "hydrogen_bonds_accepted": 1, "angle_from_the_leaving_atom": 82}, {"atoms": "Hf6–F10", "group": "F", "length_ang": 2.03, "bond_order": 0.62, "charge": -0.61, "hydrogen_bonds_accepted": 0, "angle_from_the_leaving_atom": 85}, {"atoms": "Hf6–O11", "group": "OH", "length_ang": 2.112, "bond_order": 0.58, "charge": -0.87, "hydrogen_bonds_accepted": 1, "angle_from_the_leaving_atom": 98}]}, {"point": "saddle 2", "what": "Between the two ends of its descents, H27 moves from O12 to O5.", "unstable_mode_per_cm": "92i", "that_mode_mostly_changes": ["O12–H27"], "free_energy_at_25_C_kJ_per_mol": {"ωB97M-V": -201.9, "PBE0-D3(BJ)": -163.8, "r²SCAN-D4": -185.2, "LC-ωPBE-D3(BJ)": -195.2, "ωB97M-V in C-PCM": -247.1}, "energy_without_thermal_terms_by_ωB97M-V_kJ_per_mol": -266.0, "note": "By ωB97M-V, with the thermal terms, it lies under a neighbouring minimum, and so is no barrier from that side.", "centre": "Hf6", "centre's_charge": 1.76, "centre's_neighbours": [{"atoms": "Hf6–O5", "group": "OH₂(Y), which leaves", "length_ang": 2.317, "bond_order": 0.3, "charge": -0.71, "hydrogen_bonds_accepted": 0}, {"atoms": "Hf6–O7", "group": "OH", "length_ang": 2.008, "bond_order": 0.86, "charge": -0.86, "hydrogen_bonds_accepted": 0, "angle_from_the_leaving_atom": 177}, {"atoms": "Hf6–O8", "group": "OH", "length_ang": 2.021, "bond_order": 0.82, "charge": -0.88, "hydrogen_bonds_accepted": 0, "angle_from_the_leaving_atom": 86}, {"atoms": "Hf6–O9", "group": "OH", "length_ang": 2.093, "bond_order": 0.61, "charge": -0.88, "hydrogen_bonds_accepted": 1, "angle_from_the_leaving_atom": 82}, {"atoms": "Hf6–F10", "group": "F", "length_ang": 2.021, "bond_order": 0.62, "charge": -0.61, "hydrogen_bonds_accepted": 0, "angle_from_the_leaving_atom": 82}, {"atoms": "Hf6–O11", "group": "OH₂", "length_ang": 2.258, "bond_order": 0.36, "charge": -0.74, "hydrogen_bonds_accepted": 0, "angle_from_the_leaving_atom": 86}], "other_changing_bonds": [{"atoms": "O5–H27", "length_ang": 1.077, "bond_order": 0.55}, {"atoms": "O12–H27", "length_ang": 1.405, "bond_order": 0.26}]}, {"point": "intermediate 2", "what": "an intermediate with the bond whole, and a new group other than water on the metal", "molecules": "HfYH₁₅O₁₀F⁺ + H₂O", "free_energy_at_25_C_kJ_per_mol": {"ωB97M-V": -200.9, "PBE0-D3(BJ)": -168.2, "r²SCAN-D4": -183.2, "LC-ωPBE-D3(BJ)": -193.8, "ωB97M-V in C-PCM": -236.4}, "energy_without_thermal_terms_by_ωB97M-V_kJ_per_mol": -280.6, "centre": "Hf6", "centre's_charge": 1.77, "centre's_neighbours": [{"atoms": "Hf6–O5", "group": "OH₂(Y), which leaves", "length_ang": 2.592, "bond_order": 0.18, "charge": -0.67, "hydrogen_bonds_accepted": 0}, {"atoms": "Hf6–O7", "group": "OH", "length_ang": 2.11, "bond_order": 0.61, "charge": -0.88, "hydrogen_bonds_accepted": 1, "angle_from_the_leaving_atom": 82}, {"atoms": "Hf6–O8", "group": "OH", "length_ang": 2.095, "bond_order": 0.63, "charge": -0.86, "hydrogen_bonds_accepted": 1, "angle_from_the_leaving_atom": 76}, {"atoms": "Hf6–O9", "group": "OH", "length_ang": 2.087, "bond_order": 0.63, "charge": -0.86, "hydrogen_bonds_accepted": 1, "angle_from_the_leaving_atom": 83}, {"atoms": "Hf6–F10", "group": "F", "length_ang": 2.024, "bond_order": 0.62, "charge": -0.61, "hydrogen_bonds_accepted": 0, "angle_from_the_leaving_atom": 81}, {"atoms": "Hf6–O11", "group": "OH", "length_ang": 1.994, "bond_order": 0.89, "charge": -0.85, "hydrogen_bonds_accepted": 0, "angle_from_the_leaving_atom": 174}]}, {"point": "saddle 3", "what": "Between the two ends of its descents, Hf6–O5 breaks.", "unstable_mode_per_cm": "32i", "that_mode_mostly_changes": ["O5–Hf6"], "free_energy_at_25_C_kJ_per_mol": {"ωB97M-V": -203.0, "PBE0-D3(BJ)": -166.2, "r²SCAN-D4": -183.1, "LC-ωPBE-D3(BJ)": -193.7, "ωB97M-V in C-PCM": -241.2}, "energy_without_thermal_terms_by_ωB97M-V_kJ_per_mol": -278.7, "note": "By ωB97M-V, with the thermal terms, it lies under a neighbouring minimum, and so is no barrier from that side.", "centre": "Hf6", "centre's_charge": 1.83, "centre's_neighbours": [{"atoms": "Hf6–O5", "group": "OH₂(Y), which leaves", "length_ang": 3.47, "bond_order": 0, "charge": -0.68, "hydrogen_bonds_accepted": 0}, {"atoms": "Hf6–O7", "group": "OH", "length_ang": 2.071, "bond_order": 0.66, "charge": -0.87, "hydrogen_bonds_accepted": 1, "angle_from_the_leaving_atom": 66}, {"atoms": "Hf6–O8", "group": "OH", "length_ang": 2.083, "bond_order": 0.64, "charge": -0.87, "hydrogen_bonds_accepted": 1, "angle_from_the_leaving_atom": 98}, {"atoms": "Hf6–O9", "group": "OH", "length_ang": 2.004, "bond_order": 0.86, "charge": -0.87, "hydrogen_bonds_accepted": 0, "angle_from_the_leaving_atom": 165}, {"atoms": "Hf6–F10", "group": "F", "length_ang": 2.025, "bond_order": 0.62, "charge": -0.61, "hydrogen_bonds_accepted": 0, "angle_from_the_leaving_atom": 74}, {"atoms": "Hf6–O11", "group": "OH", "length_ang": 2.061, "bond_order": 0.67, "charge": -0.86, "hydrogen_bonds_accepted": 1, "angle_from_the_leaving_atom": 67}]}, {"point": "the products' complex", "molecules": "YH₁₀O₆⁺ + HfH₇O₅F", "free_energy_at_25_C_kJ_per_mol": {"ωB97M-V": -218.3, "PBE0-D3(BJ)": -181.7, "r²SCAN-D4": -198.4, "LC-ωPBE-D3(BJ)": -211.2, "ωB97M-V in C-PCM": -277.0}, "energy_without_thermal_terms_by_ωB97M-V_kJ_per_mol": -275.7, "centre": "Hf6", "centre's_charge": 1.77, "centre's_neighbours": [{"atoms": "Hf6–O5", "group": "OH₂(Y), which leaves", "length_ang": 4.129, "bond_order": 0, "charge": -0.72, "hydrogen_bonds_accepted": 0}, {"atoms": "Hf6–O7", "group": "OH", "length_ang": 2.044, "bond_order": 0.73, "charge": -0.82, "hydrogen_bonds_accepted": 1}, {"atoms": "Hf6–O8", "group": "OH₂", "length_ang": 2.235, "bond_order": 0.39, "charge": -0.75, "hydrogen_bonds_accepted": 0}, {"atoms": "Hf6–O9", "group": "OH", "length_ang": 2.053, "bond_order": 0.69, "charge": -0.85, "hydrogen_bonds_accepted": 1}, {"atoms": "Hf6–F10", "group": "F", "length_ang": 2.012, "bond_order": 0.64, "charge": -0.6, "hydrogen_bonds_accepted": 0}, {"atoms": "Hf6–O11", "group": "OH", "length_ang": 2.016, "bond_order": 0.83, "charge": -0.88, "hydrogen_bonds_accepted": 0}, {"atoms": "Hf6–O13", "group": "OH₂", "length_ang": 2.352, "bond_order": 0.29, "charge": -0.7, "hydrogen_bonds_accepted": 0}], "imaginary_modes_counted_as_real_per_cm": ["19i"]}], "barrier": {"at_25_C_kJ_per_mol": {"ωB97M-V": 52.1, "PBE0-D3(BJ)": 43.0, "r²SCAN-D4": 44.7, "LC-ωPBE-D3(BJ)": 48.6, "ωB97M-V in C-PCM": 55.7}, "range_over_the_methods_kJ_per_mol": 12.7, "that_range_as_percent_of_ωB97M-V's_barrier": 24, "by_ωB97M-V_it_runs": "from intermediate 1 to intermediate 2", "its_parts_by_ωB97M-V_kJ_per_mol": {"energy_in_a_vacuum": -73.9, "the_continuum": 129.2, "zero_point_energy": -0.6, "thermal_enthalpy": -0.3, "minus_T_times_entropy": -2.2}, "the_same_rise_by_the_structures'_B3LYP-D4_kJ_per_mol": 27.7, "the_same_rise_in_repeats_kJ_per_mol": {"ωB97M-V/def2-QZVPPD": 50.5, "ωB97M-V by Psi4": 52.0}}, "rates": [{"celsius": 25, "barrier_by_ωB97M-V_kJ_per_mol": 52.1, "log10_of_the_rate_per_second_with_1_mol_per_L_of_etchant_with_its_parts_together": {"ωB97M-V": 3.7, "PBE0-D3(BJ)": 5.3, "r²SCAN-D4": 5.0, "LC-ωPBE-D3(BJ)": 4.3, "ωB97M-V in C-PCM": 3.0}}, {"celsius": 80, "barrier_by_ωB97M-V_kJ_per_mol": 52.2, "log10_of_the_rate_per_second_with_1_mol_per_L_of_etchant_with_its_parts_together": {"ωB97M-V": 5.1, "PBE0-D3(BJ)": 6.3, "r²SCAN-D4": 6.3, "LC-ωPBE-D3(BJ)": 5.7, "ωB97M-V in C-PCM": 4.6}}], "other_minima": [{"point": "intermediate 3", "what": "an intermediate with the bond whole, and a new group other than water on the metal", "molecules": "HfYH₁₅O₁₀F⁺ + H₂O", "free_energy_at_25_C_kJ_per_mol": {"ωB97M-V": -223.5, "PBE0-D3(BJ)": -188.8, "r²SCAN-D4": -205.4, "LC-ωPBE-D3(BJ)": -214.8, "ωB97M-V in C-PCM": -269.4}, "energy_without_thermal_terms_by_ωB97M-V_kJ_per_mol": -299.9, "centre": "Hf6", "centre's_charge": 1.69, "centre's_neighbours": [{"atoms": "Hf6–O5", "group": "O(Y), which leaves", "length_ang": 1.953, "bond_order": 1.0, "charge": -0.86, "hydrogen_bonds_accepted": 0}, {"atoms": "Hf6–O7", "group": "OH", "length_ang": 2.118, "bond_order": 0.6, "charge": -0.87, "hydrogen_bonds_accepted": 1, "angle_from_the_leaving_atom": 91}, {"atoms": "Hf6–O8", "group": "OH", "length_ang": 2.118, "bond_order": 0.57, "charge": -0.88, "hydrogen_bonds_accepted": 1, "angle_from_the_leaving_atom": 100}, {"atoms": "Hf6–O9", "group": "OH", "length_ang": 2.114, "bond_order": 0.6, "charge": -0.9, "hydrogen_bonds_accepted": 1, "angle_from_the_leaving_atom": 98}, {"atoms": "Hf6–F10", "group": "F", "length_ang": 2.033, "bond_order": 0.61, "charge": -0.62, "hydrogen_bonds_accepted": 0, "angle_from_the_leaving_atom": 100}, {"atoms": "Hf6–O11", "group": "OH₂", "length_ang": 2.412, "bond_order": 0.24, "charge": -0.71, "hydrogen_bonds_accepted": 0, "angle_from_the_leaving_atom": 173}], "imaginary_modes_counted_as_real_per_cm": ["12i"]}], "ways_into_side_wells": [{"from": "intermediate 1", "to": "intermediate 3", "point": "saddle 4", "what": "Between the two ends of its descents, H25 moves from O5 to O11 and H29 moves from O11 to O13.", "unstable_mode_per_cm": "918i", "that_mode_mostly_changes": ["O11–H25", "O5–H25"], "free_energy_at_25_C_kJ_per_mol": {"ωB97M-V": -209.6, "PBE0-D3(BJ)": -181.7, "r²SCAN-D4": -200.7, "LC-ωPBE-D3(BJ)": -205.5, "ωB97M-V in C-PCM": -261.7}, "energy_without_thermal_terms_by_ωB97M-V_kJ_per_mol": -273.2, "centre": "Hf6", "centre's_charge": 1.75, "centre's_neighbours": [{"atoms": "Hf6–O5", "group": "OH(Y), which leaves", "length_ang": 2.05, "bond_order": 0.7, "charge": -0.86, "hydrogen_bonds_accepted": 0}, {"atoms": "Hf6–O7", "group": "OH₂", "length_ang": 2.245, "bond_order": 0.38, "charge": -0.73, "hydrogen_bonds_accepted": 0, "angle_from_the_leaving_atom": 84}, {"atoms": "Hf6–O8", "group": "OH", "length_ang": 2.035, "bond_order": 0.79, "charge": -0.89, "hydrogen_bonds_accepted": 0, "angle_from_the_leaving_atom": 161}, {"atoms": "Hf6–O9", "group": "OH", "length_ang": 2.05, "bond_order": 0.71, "charge": -0.84, "hydrogen_bonds_accepted": 1, "angle_from_the_leaving_atom": 94}, {"atoms": "Hf6–F10", "group": "F", "length_ang": 2.006, "bond_order": 0.66, "charge": -0.59, "hydrogen_bonds_accepted": 0, "angle_from_the_leaving_atom": 97}, {"atoms": "Hf6–O13", "group": "OH₂", "length_ang": 2.31, "bond_order": 0.33, "charge": -0.72, "hydrogen_bonds_accepted": 0, "angle_from_the_leaving_atom": 80}], "other_changing_bonds": [{"atoms": "O5–H25", "length_ang": 1.195, "bond_order": 0.42}, {"atoms": "O11–H25", "length_ang": 1.234, "bond_order": 0.41}], "other_imaginary_modes_counted_as_real_per_cm": ["23i", "22i"]}], "net_reaction": {"about": "That bond's reaction with the neutral reagent, between separate molecules in the continuum with no explicit water, each at 1 mol/L but for water, which is pure. Against eight measured equilibria, ωB97M-V's net reactions are 28 kJ/mol (109%) too favourable for the four in which HF replaces a borate's OH, and 6 (47%) off on average for the rest. Against the NBS tables (Wagman et al., J. Phys. Chem. Ref. Data 11, Suppl. 2, 1982), ωB97M-V in SMD hydrates a lone HF 14 kJ/mol (43%) too weakly, and a water 4 kJ/mol (16%) too strongly, which by itself makes the side with HF too high.", "smiles": "F + [OH][Y]([OH])(<-[OH2])[O][Hf]([OH])([OH])[OH] >> [OH][Hf]([OH])([OH])[F] + [OH][Y]([OH])([OH])<-[OH2]", "free_energy_at_25_C_kJ_per_mol": {"ωB97M-V": -44.1, "PBE0-D3(BJ)": -38.6, "r²SCAN-D4": -41.5, "LC-ωPBE-D3(BJ)": -46.3, "CCSD(T)": -34.5, "ωB97M-V in C-PCM": -32.1}, "energy_without_thermal_terms_by_ωB97M-V_kJ_per_mol": -17.7}, "other_saddles_or_held_points": {"about": "These are the structures' own B3LYP-D4 energies, with no thermal terms, above the reactants' complex. None is on the paths above.", "list": [{"between": ["the products' complex", "intermediate 1"], "is_a_saddle": true, "energy_kJ_per_mol": 14.7, "changing_bonds_ang": ["O–Hf 3.33"]}, {"between": ["the reactants' complex", "intermediate 3"], "is_a_saddle": true, "energy_kJ_per_mol": 49.1, "changing_bonds_ang": ["Hf–F 3.13"]}]}, "starts_in_the_search": 9774, "series": ["Hf(OH)₃ bound to a metal through O, in which what changes is the group that leaves", "Hf(OH)₃–OY(OH)₂(H₂O) with each etchant"], "structures_ang": {"the separate cluster": ["O -1.178 2.904 -1.616", "Y -1.420 0.974 -0.730", "O -3.422 0.674 -0.019", "O -0.584 -0.833 -1.986", "O -0.055 0.653 0.905", "Hf 1.293 -0.654 1.271", "O 3.060 0.220 1.667", "O 1.362 -1.719 -0.466", "O 0.798 -1.806 2.838", "H -0.500 3.577 -1.472", "H -4.182 1.254 -0.157", "H 0.195 -1.253 -1.506", "H -0.315 -0.702 -2.908", "H 3.261 1.152 1.500", "H 1.769 -2.592 -0.559", "H -0.083 -1.849 3.236"], "the reactants' complex": ["O -1.539 -0.251 -3.650", "Y -0.383 -0.306 -1.572", "O -2.387 -0.812 -0.460", "O 1.888 0.256 -1.943", "O 0.501 -0.974 0.393", "Hf 1.358 0.316 1.888", "O 2.455 1.237 0.424", "O 2.668 -1.102 2.473", "O -0.375 1.706 1.297", "F -2.429 0.148 1.885", "O 1.708 1.517 3.456", "O 0.099 -2.488 -2.473", "O -0.358 -0.624 3.078", "O -0.672 1.833 -1.299", "H -1.891 -1.050 -4.074", "H -3.223 -0.600 -0.902", "H 2.205 0.681 -1.083", "H 2.076 0.893 -2.649", "H 2.597 2.194 0.420", "H 2.846 -1.916 1.982", "H -1.239 1.277 1.534", "H 0.196 -1.836 0.712", "H 1.203 2.135 3.999", "H -2.453 -0.444 0.484", "H -0.458 1.870 0.299", "H 0.059 -2.665 -3.426", "H 0.871 -2.975 -2.144", "H -0.396 -0.387 4.018", "H -1.264 -0.393 2.677", "H -1.491 2.304 -1.503", "H -2.174 0.458 -3.840"], "saddle 1": ["O -1.974 -1.209 -0.306", "Y 0.383 -1.354 0.037", "O 2.010 -3.020 0.571", "O 2.442 -0.206 0.180", "O -0.160 0.601 1.099", "Hf -0.345 2.621 0.400", "O 1.465 2.052 -0.602", "O -1.135 3.544 -1.214", "O 0.610 4.050 1.430", "F -2.056 0.977 -1.544", "O -2.057 2.577 1.539", "O -0.046 -3.144 -1.482", "O -0.537 -2.417 1.958", "O 0.280 -0.010 -1.927", "H -2.150 -0.338 -0.800", "H 1.714 -3.920 0.785", "H 3.180 -0.518 -0.367", "H 2.238 0.744 -0.111", "H 1.979 2.732 -1.060", "H -1.666 2.916 -1.739", "H 0.189 4.544 2.148", "H -0.809 0.418 1.796", "H -2.716 3.283 1.480", "H 2.706 -2.807 1.213", "H 0.837 0.779 -1.710", "H 0.698 -3.620 -1.886", "H -0.703 -3.025 -2.186", "H -1.355 -2.065 2.345", "H 0.034 -2.659 2.705", "H -0.645 0.383 -1.941", "H -2.411 -1.910 -0.813"], "intermediate 1": ["O -2.708 1.674 -1.333", "Y -0.934 0.815 0.020", "O -2.820 0.542 1.464", "O 1.040 1.809 -0.746", "O -0.441 -1.328 0.494", "Hf 1.625 -2.076 0.121", "O 0.859 -2.341 -1.842", "O 3.415 -3.071 -0.101", "O 1.964 -1.150 1.988", "F 0.931 -3.856 0.805", "O 2.456 -0.308 -0.682", "O 0.269 0.844 2.064", "O -1.183 3.104 0.792", "O -0.729 -0.262 -2.076", "H -3.376 2.272 -0.963", "H -3.712 0.504 1.083", "H 1.427 2.506 -0.196", "H 1.701 1.019 -0.733", "H 0.370 -3.155 -2.028", "H 4.186 -2.585 -0.424", "H 1.817 -1.684 2.782", "H -1.075 -1.912 0.050", "H -3.180 1.083 -1.942", "H -2.790 -0.147 2.147", "H 2.878 -0.391 -1.549", "H 0.961 0.101 2.100", "H 0.727 1.663 2.305", "H -0.986 3.812 0.157", "H -2.028 3.351 1.201", "H -0.114 -1.071 -2.074", "H -0.548 0.239 -2.885"], "saddle 2": ["O -1.936 -0.136 -1.142", "Y 0.075 0.707 -1.340", "O 2.392 1.387 -1.320", "O -0.130 0.792 -3.725", "O 0.964 -0.918 0.515", "Hf -0.243 -1.780 2.295", "O -1.348 -2.580 3.768", "O 1.549 -2.168 3.145", "O -0.328 0.238 2.847", "F -0.348 -3.391 1.078", "O -2.083 -1.168 1.139", "O 1.043 -1.280 -1.867", "O -0.235 1.753 0.736", "O -0.335 2.998 -1.931", "H -2.039 -0.757 0.171", "H 3.079 0.819 -1.704", "H -0.840 1.303 -4.146", "H -0.093 -0.054 -4.199", "H -1.579 -2.184 4.619", "H -0.285 1.195 1.585", "H 0.307 0.546 3.510", "H 1.830 -0.580 0.793", "H 0.010 3.372 -2.758", "H 2.658 2.300 -1.514", "H -2.699 -0.612 1.640", "H 0.510 -1.972 -2.283", "H 1.087 -1.350 -0.464", "H -0.866 2.481 0.834", "H 2.411 -1.919 2.786", "H -0.218 3.686 -1.257", "H -2.310 -0.728 -1.809"], "intermediate 2": ["O 2.399 -3.321 -0.455", "Y 1.037 -1.806 -0.078", "O -0.365 -3.220 1.213", "O 1.801 -0.740 1.886", "O -0.916 -0.312 0.439", "Hf -1.312 1.922 -0.814", "O -1.199 2.715 1.138", "O -1.150 0.492 -2.336", "O 0.771 2.042 -0.747", "F -3.239 1.437 -0.427", "O -1.763 3.535 -1.897", "O 2.186 -0.057 -1.102", "O -0.293 -1.890 -1.980", "O -0.164 0.902 2.693", "H 2.946 -4.095 -0.618", "H -1.011 -2.859 1.841", "H 2.688 -0.348 1.892", "H 1.184 -0.062 2.269", "H -2.019 3.036 1.539", "H -1.406 0.721 -3.241", "H 1.199 2.586 -0.071", "H -0.797 -0.012 1.381", "H -0.538 1.704 2.198", "H -0.033 -4.043 1.608", "H -1.134 4.177 -2.254", "H 2.417 -0.147 -2.039", "H 1.658 0.818 -1.008", "H -0.659 -0.957 -2.203", "H 0.070 -2.262 -2.798", "H -0.610 0.857 3.551", "H -1.748 -0.813 0.418"], "saddle 3": ["O 1.077 -3.364 0.854", "Y 0.826 -1.231 0.626", "O -1.481 -1.781 0.544", "O 1.914 -1.092 2.777", "O -0.464 0.424 1.825", "Hf -1.874 2.009 -0.921", "O -0.025 2.752 -0.358", "O -0.857 0.955 -2.401", "O -2.914 3.217 -2.136", "F -2.671 2.911 0.708", "O -2.815 0.236 -0.456", "O 1.769 0.917 0.126", "O 0.485 -1.156 -1.707", "O 3.123 -1.631 -0.084", "H 0.376 -3.904 1.245", "H -1.698 -2.583 0.045", "H 2.710 -1.632 2.910", "H 2.129 -0.216 3.136", "H -0.003 3.417 0.345", "H 0.062 -1.933 -2.103", "H -2.834 3.152 -3.098", "H -0.003 1.159 2.258", "H 3.323 -2.571 -0.223", "H -2.036 -1.036 0.145", "H -3.676 0.283 -0.014", "H 2.473 0.992 -0.534", "H 1.106 1.654 -0.077", "H -0.059 -0.352 -2.007", "H -0.260 1.438 -2.991", "H 3.451 -1.175 -0.876", "H -1.154 0.139 2.443"], "the products' complex": ["O 3.241 -2.129 -0.658", "Y 1.453 -1.573 0.853", "O 3.219 -0.729 2.295", "O 1.678 0.685 0.133", "O -0.257 -0.687 2.179", "Hf -2.138 1.616 -0.685", "O -1.677 1.292 1.279", "O -2.008 -0.594 -0.993", "O -0.214 1.640 -1.401", "F -4.114 1.236 -0.701", "O -2.434 3.602 -0.511", "O 0.106 -1.880 -0.868", "O -2.603 1.696 -2.990", "O 1.496 -3.421 1.849", "H 4.139 -2.227 -0.301", "H 3.285 0.223 2.470", "H 0.957 1.080 -0.453", "H 1.950 1.382 0.748", "H -1.731 2.004 1.932", "H -2.741 -1.168 -0.724", "H 0.056 1.538 -2.323", "H -0.830 0.079 1.843", "H 1.556 -4.198 2.412", "H 3.369 -1.166 3.148", "H -1.769 4.302 -0.563", "H -1.106 -1.169 -0.953", "H 0.059 -2.702 -1.375", "H -1.959 2.145 -3.562", "H -3.477 2.019 -3.267", "H 3.338 -1.609 -1.472", "H -0.843 -1.289 2.660"], "intermediate 3": ["O 0.258 1.407 -1.479", "Y -1.073 -0.516 -1.319", "O 2.866 -1.581 -0.296", "O -1.519 0.122 -3.623", "O -0.460 -1.037 0.625", "Hf 0.255 0.081 2.057", "O -1.515 1.244 2.066", "O 1.185 1.589 0.898", "O 2.192 -0.760 2.151", "F -0.277 -1.021 3.681", "O 0.881 1.566 3.852", "O -2.682 -2.164 -1.886", "O 0.872 -1.617 -2.053", "O -2.613 0.896 -0.241", "H 0.675 1.563 -0.552", "H 2.626 -1.267 0.629", "H -1.991 -0.459 -4.240", "H -0.879 0.617 -4.158", "H -2.246 1.131 0.686", "H 2.149 1.659 0.926", "H 1.237 -1.421 -2.929", "H 2.372 -1.458 2.795", "H 3.600 -1.013 -0.575", "H -0.174 2.236 -1.735", "H 1.529 2.252 3.624", "H -2.894 -2.883 -1.269", "H 1.206 1.164 4.674", "H -2.723 -2.551 -2.776", "H 1.642 -1.591 -1.408", "H -2.909 1.723 -0.650", "H -1.589 2.090 2.528"], "saddle 4": ["O 0.252 2.654 2.912", "Y 0.323 1.003 1.170", "O 2.675 1.266 1.702", "O -1.860 1.038 1.067", "O 0.531 -0.559 -0.363", "Hf -0.364 -0.767 -2.196", "O -2.235 -0.284 -1.055", "O -1.673 -1.333 -3.647", "O -0.052 1.193 -2.711", "F 1.238 -1.473 -3.175", "O 0.790 -2.669 0.798", "O 0.483 -0.841 2.662", "O -0.679 -2.894 -1.353", "O 0.571 2.546 -0.577", "H -0.573 2.939 3.337", "H 3.135 2.079 1.435", "H -2.494 0.884 1.780", "H -2.171 0.263 -0.171", "H -3.029 -0.006 -1.535", "H -2.572 -1.682 -3.616", "H -0.568 -3.664 -1.931", "H -0.483 1.631 -3.457", "H 3.276 0.539 1.473", "H 0.955 2.783 3.568", "H 0.742 -1.594 0.194", "H 1.135 -0.842 3.380", "H 1.688 -3.022 0.714", "H 0.649 -1.669 2.109", "H -0.124 -3.042 -0.524", "H 0.118 3.401 -0.528", "H 0.315 2.124 -1.462"]}, "run_times": ["search by a learned potential (OrbMol-v2) plus a model of solvation (31 atoms): 881 s on 32 vCPUs (AMD EPYC).", "convergence of saddles, with the descents to their ends, by B3LYP-D4 in C-PCM water, in PySCF, 11 runs (31 atoms): 664 to 1,894 s each on 16 vCPUs (AMD EPYC, Intel Xeon).", "relaxation of the lowest candidates by B3LYP-D4 in C-PCM water, in PySCF, 10 runs (31 atoms): 71 to 1,360 s each on 16 vCPUs (AMD EPYC, Intel Xeon).", "search by a learned potential (OrbMol-v2) plus a model of solvation, 5 runs (15 to 31 atoms): 162 to 2,337 s each on 16 vCPUs (AMD EPYC, Intel Xeon).", "vibrations by B3LYP-D4 in C-PCM water, in PySCF, 12 runs (31 atoms): 937 to 2,202 s each on 32 vCPUs (AMD EPYC, Intel Xeon).", "def2-TZVPD single points in PySCF, in four functionals in SMD water, and in ωB97M-V also in C-PCM and a vacuum, 19 runs (31 atoms): 847 to 1,756 s each on 8 vCPUs (AMD EPYC, Intel Xeon).", "relaxation of the lowest candidates by B3LYP-D4 in C-PCM water, in PySCF (16 atoms): 444 s on 8 vCPUs (AMD EPYC).", "vibrations by B3LYP-D4 in C-PCM water, in PySCF (16 atoms): 300 s on 16 vCPUs (AMD EPYC).", "relaxation of the lowest candidates by B3LYP-D4 in C-PCM water, in PySCF, 8 runs (2 to 15 atoms): 12 to 165 s each on 4 vCPUs (AMD EPYC, Intel Xeon).", "vibrations by B3LYP-D4 in C-PCM water, in PySCF, 4 runs (2 to 15 atoms): 7 to 311 s each on 4 vCPUs (AMD EPYC).", "search by a learned potential (OrbMol-v2) plus a model of solvation, 3 runs (2 to 10 atoms): 11 to 288 s each on 4 vCPUs (AMD EPYC).", "ωB97M-V/def2-QZVPPD single point in SMD water, in PySCF, 9 runs (31 atoms): 277 to 420 s each on 32 vCPUs (AMD EPYC).", "def2-TZVPD single points in PySCF, in four functionals in SMD water, and in ωB97M-V also in C-PCM and a vacuum, 5 runs (2 to 16 atoms): 11 to 366 s each on 4 vCPUs (AMD EPYC).", "ωB97M-V/def2-QZVPPD single point in SMD water, in PySCF (16 atoms): 229 s on 8 vCPUs (AMD EPYC).", "ωB97M-V/def2-QZVPPD single point in SMD water, in PySCF (15 atoms): 108 s on 4 vCPUs (AMD EPYC)."]}